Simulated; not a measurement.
{"formula": "Ba2S3", "space_group": "I4_1md", "property": "Seebeck coefficient against doping and temperature", "of": {"carriers": "electrons"}, "method": {"name": "Boltzmann equation at a constant relaxation time, on r²SCAN's bands with spin–orbit coupling and without rVV10", "program": "The DFT code and BoltzTraP2 26.3.1", "known_error": "In our only tests with gaps over 1 eV in r²SCAN, on three oxides and TiCoSb, whose gaps reach 2.2 eV, it fell short of all 14 measured coefficients, typically by a third. Our checks add no k-points between the lines that a note describes, so a value can occasionally be off by several times what they show, above all where many bands cross near an edge, as in a supercell."}, "notes": ["Each mass is that of one parabolic band with as many electrons and the same conductivity or Seebeck coefficient.", "While one sign of carrier conducts, the coefficient depends on how the relaxation time changes with energy, and not on its length. The second set of values has scattering in proportion to the density of states, which in doped crystals missed measurements by more, nearly always falling short, and sometimes had the wrong sign.", "The highest power factor is sought among the dopings of 10¹⁷ to 10²¹ per cm³ that give the coefficient the carriers' own sign, and leave the Fermi level within 0.5 eV of the gap.", "Doping only moves the Fermi level in the static crystal's bands, which is crude at 10²¹ per cm³. Phonon drag and polarons are left out, and whether the crystal can be so doped or so heated isn't calculated.", "The remaining notes are on the crystal's structure and ground state.", "The gap in r²SCAN+rVV10 is typically 20 to 30% too narrow, by our tests."], "caution": "Some of these results are doubtful; see the notes after them.", "values": {"net_doping_per_cm3": [1e+18, 1e+19, 1e+20, 1e+21], "seebeck_coefficient_microvolt_per_K": {"300 K": [-692, -494, -298, -108], "600 K": [-745, -547, -348, -145], "900 K": [-768, -569, -370, -166]}, "seebeck_coefficient_with_scattering_by_density_of_states_microvolt_per_K": {"300 K": [-666, -469, -280, -138], "600 K": [-770, -572, -375, -181], "900 K": [-802, -604, -406, -203]}, "seebeck_coefficient_by_axis_microvolt_per_K": {"a": {"300 K": [-693, -495, -299, -109], "600 K": [-746, -547, -349, -146], "900 K": [-768, -569, -370, -166]}, "c": {"300 K": [-591, -392, null, null], "600 K": [null, null, null, null], "900 K": [null, null, null, null]}}, "conductivity_over_relaxation_time_1e18_per_ohm_m_s": {"300 K": [0.035, 0.35, 3.5, 33], "600 K": [0.033, 0.33, 3.3, 33], "900 K": [0.033, 0.33, 3.3, 32]}, "conductivity_over_relaxation_time_by_axis_1e18_per_ohm_m_s": {"a": {"300 K": [0.052, 0.52, 5.1, 49], "600 K": [0.05, 0.5, 5.0, 49], "900 K": [0.049, 0.49, 4.9, 48]}, "c": {"300 K": [0.0011, 0.011, null, null], "600 K": [null, null, null, null], "900 K": [null, null, null, null]}}, "undoped_seebeck_coefficient_microvolt_per_K": {"900 K": -481}, "undoped_seebeck_coefficient_with_scattering_by_density_of_states_microvolt_per_K": {"900 K": -530}, "undoped_seebeck_coefficient_by_axis_microvolt_per_K": {"a": {"900 K": -487}, "c": {"900 K": null}}, "undoped_conductivity_over_relaxation_time_1e18_per_ohm_m_s": {"900 K": 0.00032}, "undoped_conductivity_over_relaxation_time_by_axis_1e18_per_ohm_m_s": {"a": {"900 K": 0.00047}, "c": {"900 K": null}}, "undoped_carriers_of_each_sign_per_cm3": {"900 K": 6800000000000000.0}, "fermi_level_above_the_conduction_band_bottom_eV": {"300 K": [-0.14, -0.08, -0.02, 0.07], "600 K": [-0.33, -0.22, -0.09, 0.06], "900 K": [-0.54, -0.36, -0.18, 0.04]}, "conductivity_mass_in_electron_masses": {"300 K": [0.81, 0.81, 0.81, 0.85], "600 K": [0.85, 0.85, 0.85, 0.87], "900 K": [0.86, 0.86, 0.87, 0.88]}, "seebeck_mass_in_electron_masses": {"300 K": [4.7, 4.7, 4.6, 4.0], "600 K": [3.5, 3.5, 3.5, 2.9], "900 K": [2.8, 2.8, 2.7, 2.4]}, "highest_power_factor_over_relaxation_time_1e10_W_per_m_K2_s": {"300 K": 46, "600 K": 73, "900 K": 90}, "doping_at_that_power_factor_per_cm3": {"300 K": 5e+20, "600 K": 7e+20, "900 K": 8e+20}, "seebeck_coefficient_at_that_power_factor_microvolt_per_K": {"300 K": -166, "600 K": -180, "900 K": -184}, "gap_of_these_bands_eV": 1.84}, "structure": {"cell": {"a": 5.949, "c": 16.089}, "sites": [["Ba", "4a", 0, 0, 0], ["Ba", "4a", 0, 0, 0.4003], ["S", "4a", 0, 0, 0.1978], ["S", "8b", 0, 0.3227, 0.8376]], "relaxed_in": "r²SCAN+rVV10", "starting_structure": "a calculated one from the Materials Project"}, "ground_state": {"method": "r²SCAN+rVV10", "program": "dft", "energy_above_hull_meV_per_atom": 39, "magnetic_order": "none"}, "notes_on_the_results": {"notes": ["The bands have a gap of 1.84 eV, against a gap of 1.84 eV without spin–orbit coupling.", "Within 0.3 eV of their bottom, the conduction bands have minima at a point near k = (0.5, 0, 0) (4 valleys) and at the zone-boundary point k = (0.5, 0.5, 0.5) (one valley, 0.06 eV higher). Here k is in the reciprocal axes of the conventional cell. Valleys with a barrier of under 15 meV between them count as one. Where two bands cross, the interpolation can make the crossing look like a valley.", "The sums count the calculated bands' states within 1.2 eV of the band edges, with BoltzTraP2's limit on the Fermi function's argument (fd._FD_XMAX) set to 60. For the second set, our script finds the mean squared velocity at each energy in bins of 0.005 meV, on up to eight randomly shifted k-meshes.", "BoltzTraP2 interpolated the bands from 448 k-points that symmetry leaves distinct, and misses further points near the edges by about 1 meV. The crystal's lattice planes lie up to 8.0 Å apart, so each k-point near a band edge was put on a line of 12 across the zone, at right angles to those planes. As a check, the sums were repeated with lines of half as many, and with a Fourier series that is smoother from one line to the next, each time with other random shifts. That changes the given tables of Seebeck coefficients and conductivities by 5% or less, with a coefficient's size taken as at least 86 μV/K and at most 500. Any that it changes by over 5%, or doesn't give, is null, as is an axis's coefficient wherever its conductivity is. So is any mass or power factor that rests on one, or itself changes by over 10%, or whose best doping isn't settled.", "The undoped values hang on the gap, and the coefficient above all on the assumption that electrons and holes have the same relaxation time. At 900 K they hold only for a perfect crystal, since a real one's defects can outnumber so few carriers. At 300 and 600 K so few carriers cross the gap that they aren't given.", "The values without an axis are for grains of all orientations side by side. It can conduct under 5% as well along c as it does at best, so the coefficient there is of little use."]}, "run_times": {"this_property": ["r²SCAN single point, 2 runs (10 atoms): 10 s (32 k-points) and 14 s (147 k-points) on 4 vCPUs (AMD EPYC).", "r²SCAN single point with band energies, 3 runs (10 atoms, 32 k-points): from 14 s (bands at 10 k-points) to 24 s (bands at 40 k-points) on 4 vCPUs (AMD EPYC), summing to 61 s.", "r²SCAN+SOC single point with band energies, 3 runs (10 atoms, 32 k-points): from 16 s (bands at 20 k-points) to 84 s (bands at 236 k-points) on 16 vCPUs (AMD EPYC), summing to 2.3 min.", "r²SCAN+SOC single point with band energies (10 atoms, 32 k-points, bands at 123 k-points): 3.0 min on 4 vCPUs (Intel Xeon).", "BoltzTraP2, band interpolation and Boltzmann transport, 3 runs (10 atoms, 22 bands): from 39 s (363 irreducible k-points) to 45 s (448 irreducible k-points) on 4 vCPUs (AMD EPYC), summing to 2.0 min.", "BoltzTraP2, band interpolation and search for valleys (10 atoms, 22 bands, 331 irreducible k-points): 4 s on 4 vCPUs (AMD EPYC).", "Together these used 64 vCPU-minutes."]}}